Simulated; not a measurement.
{"material": "amorphous Zr₃₉La₂₂Si₂₀Y₁₉ oxide", "nominal_atomic_percent": {"La": 7.87, "O": 64.22, "Si": 7.16, "Y": 6.8, "Zr": 13.95}, "how_its_cells_were_made": "The learned potential PET-MAD-S 1.6 cooled 6 melts of about 100 atoms (starting temperature 3600 to 4400 K) at 80 to 98 K/ps, with its pressure corrected to DFT's, to 45% of their starting temperature, and then to 300 K in a few ps. VASP, in r²SCAN+rVV10 without spin, then relaxed each glass's atoms and volume at 0 K. Springs kept the hot anions from pairing. So fast a quench leaves more disorder than a real glass has, and the composition may really crystallise or unmix.", "cell": "Number 4 of 6. One cell's values scatter about the glass's.", "atoms_in_the_cell": {"La": 7, "O": 63, "Si": 7, "Y": 7, "Zr": 14}, "structure": {"method": "A learned potential's quench, last relaxed in r²SCAN+rVV10 by our DFT code.", "cubic_cell_side_angstrom": 10.959, "positions_angstrom": {"La": [[7.21, 9.59, 10.1], [9.77, 6.54, 8.72], [2.39, 10.38, 6.27], [5.91, 4.77, 3.25], [7.61, 1.05, 3.12], [1.19, 2.72, 9.23], [7.09, 6.62, 6.44]], "O": [[2.63, 8.0, 0.61], [10.44, 4.81, 1.25], [0.97, 0.79, 10.33], [7.13, 9.93, 4.61], [2.43, 5.99, 5.67], [0.7, 3.23, 4.95], [3.24, 6.13, 2.85], [6.7, 4.35, 5.58], [0.49, 6.54, 7.12], [2.44, 4.5, 7.69], [4.99, 0.64, 2.47], [7.17, 4.52, 0.67], [1.84, 8.54, 4.71], [0.41, 7.75, 2.77], [8.25, 8.16, 3.09], [1.75, 2.48, 2.54], [7.11, 1.84, 6.48], [3.08, 10.49, 0.96], [4.51, 3.47, 1.8], [4.79, 5.13, 10.41], [7.57, 5.79, 8.78], [0.36, 0.6, 5.7], [9.94, 1.76, 2.11], [9.53, 10.44, 3.7], [1.51, 10.82, 3.24], [2.68, 7.03, 8.41], [0.34, 9.78, 0.91], [7.19, 2.08, 1.13], [9.16, 8.35, 5.51], [5.03, 0.93, 10.79], [4.7, 3.06, 6.77], [8.15, 7.5, 0.03], [8.64, 10.29, 0.92], [1.94, 5.2, 0.69], [3.63, 2.91, 9.65], [10.01, 2.39, 7.4], [9.47, 2.49, 10.5], [0.2, 4.82, 9.65], [3.91, 8.75, 3.17], [9.16, 5.49, 6.22], [5.64, 6.61, 1.57], [5.03, 6.1, 7.56], [10.95, 7.06, 10.82], [3.97, 8.49, 6.28], [9.35, 0.12, 9.4], [5.44, 7.76, 9.97], [10.7, 5.37, 3.95], [6.35, 8.77, 7.51], [6.19, 3.12, 9.12], [3.45, 3.82, 4.26], [6.67, 0.36, 8.57], [5.65, 6.87, 4.44], [2.84, 1.37, 4.88], [0.48, 9.86, 8.13], [5.72, 9.65, 1.01], [4.8, 0.17, 6.52], [9.11, 10.92, 6.9], [3.54, 9.93, 8.75], [9.34, 1.91, 4.88], [9.01, 8.74, 8.45], [8.31, 3.83, 3.24], [2.41, 1.67, 7.48], [5.71, 2.36, 4.29]], "Si": [[8.63, 9.23, 4.28], [9.85, 10.07, 8.19], [4.64, 10.85, 1.05], [6.06, 2.88, 5.81], [9.96, 1.24, 6.25], [2.02, 6.07, 7.27], [0.44, 5.53, 0.13]], "Y": [[8.14, 2.03, 8.66], [1.82, 9.68, 10.17], [0.04, 7.24, 4.98], [4.43, 1.09, 8.56], [1.58, 4.64, 2.98], [9.75, 8.29, 1.39], [6.04, 8.4, 2.77]], "Zr": [[5.57, 2.97, 0.17], [3.66, 6.4, 0.88], [2.54, 3.07, 5.93], [8.86, 3.5, 1.22], [4.44, 8.1, 8.22], [6.7, 6.24, 10.54], [3.67, 2.05, 3.18], [10.17, 0.54, 0.38], [0.39, 1.34, 3.69], [3.61, 7.38, 4.68], [4.56, 4.38, 8.5], [1.94, 9.06, 2.47], [9.56, 4.1, 4.92], [6.59, 10.58, 6.63]]}}, "density": {"method": "The volume that VASP's r²SCAN+rVV10 gave after the learned potential's quench.", "known_error": "It was 4% from the measured density (root mean square) in 45 oxide glasses and dense films.", "g_per_cm3": 5.14}, "thermal_conductivity": {"method": "Calculated by the harmonic theory of Allen and Feldman, in r²SCAN+rVV10 without spin, by our plane-wave PAW DFT code. That relaxed the cell's atoms again at its volume, to 0.003 eV/Å, and found its force constants by perturbation theory, at 500 eV and Γ. They were interpolated to 4×4×4 wavevectors, with the long-ranged forces of the Born charges. A mode's diffusivity sums its couplings to the others by the heat flux, and we gave that sum's delta function a Gaussian's standard deviation of 1.1 meV, which is four spacings of the lower half of the modes. The modes have Bose–Einstein statistics, and the structure is frozen at every temperature. Anharmonicity, the long free paths of sound waves, any electrons' heat and a film's interfaces are left out.", "known_error": "It usually reads low, and it failed its check on films. For about 55 bulk oxide glasses at room temperature, it gave a median 0.8 of the measured value, and 0.65 to 1.1 for eight in ten. About a quarter of those were measured as diffusivities, which we multiplied by our own heat capacities. For 19 oxide and nitride films the median was 0.8 too, but that range was 0.5 to 1.6, and it predicted the changes between one laboratory's films no better than assuming none. In–Zn and In–Ga–Zn oxides read 0.45 to 0.75, and no oxide of Hf or Zr could be checked. Other temperatures are nearly unchecked, and the cold values can be much lower still, as Si₃N₄'s was at 100 K.", "cautions": ["Some of these results are doubtful; see the notes after them."], "at_300_k_w_per_m_k": 0.829, "along_x_y_and_z_at_300_k_w_per_m_k": [0.836, 0.826, 0.824], "by_temperature_w_per_m_k": {"100 K": 0.443, "150 K": 0.597, "200 K": 0.704, "250 K": 0.778, "300 K": 0.829, "400 K": 0.892, "500 K": 0.927, "600 K": 0.947}, "notes_on_the_results": {"cautions": ["In this cell, some interpolated modes away from Γ are imaginary, and are left out.", "In this cell, halving or doubling the Gaussian changes the value at 100 K by 12%."]}}, "dielectric_response": {"method": "Perturbation theory in r²SCAN+rVV10 by our DFT code, on a shifted 2×2×2 mesh, with the ions' part from the harmonic modes at Γ. One soft mode can dominate that part in a cell.", "known_error": "These weren't themselves checked against measurements. In 356 oxide cells both constants were a median 2% above those of a method in VASP, whose static constant erred by about 25% against measured oxides. That one was 1.6 to 1.8 times too high for five of nine films with much La or Zr, and only 0.4 to 0.6 of the four highest measured constants, those of Nb₂O₅, SrTa₂O₆, LaLuO₃ and a bismuth borate.", "electronic_dielectric_constant": 3.95, "static_dielectric_constant": 27.4, "mean_born_charges_e": {"La": 4.22, "O": -2.35, "Si": 3.3, "Y": 3.83, "Zr": 4.91}}, "run_times": ["r²SCAN+rVV10 relaxation, perturbation theory with a field and Allen–Feldman sums in our DFT code (98 atoms): 564 s on 16 vCPUs (AMD EPYC)."]}